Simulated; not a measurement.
{"formula": "C20H16Cl2O4", "space_group": "P-1", "property": "Bader charges", "method": {"name": "r²SCAN+rVV10, with Bader's analysis of the density", "program": "our DFT code", "known_error": "In our tests on over 100 crystals, our DFT code's and VASP's mean charges of an element differed by 0.01 e in the median, and by about 0.3 e at most, in perchlorates, where our DFT code's match a calculation with all the electrons."}, "notes": ["Sites are numbered by element in the order of the structure's list, and are given only where an element's atoms differ by 0.05 e or more.", "A Bader charge is not an oxidation state: in a salt it's usually smaller, and in an alloy it also counts how the atoms share the space.", "Our own script averages the atoms' charges, and gives any maximum of the density on a bond between two like atoms of a non-metal or metalloid to those atoms.", "The remaining notes are on the crystal's structure and ground state.", "In a crystal of molecules, the gap in r²SCAN+rVV10 was typically 35 to 45% narrower than by G₀W₀ in our tests."], "structure": {"cell": {"a": 3.836, "b": 8.464, "c": 13.466, "alpha": 78.95, "beta": 86.91, "gamma": 76.59}, "sites": [["C", "2i", 0.0284, 0.0072, 0.4463], ["C", "2i", 0.1516, 0.1288, 0.385], ["C", "2i", 0.2528, 0.2692, 0.4156], ["C", "2i", 0.273, 0.1955, 0.9263], ["C", "2i", 0.3186, 0.1364, 0.8361], ["C", "2i", 0.3255, 0.3527, 0.9253], ["C", "2i", 0.416, 0.2285, 0.7469], ["C", "2i", 0.4262, 0.5186, 0.3511], ["C", "2i", 0.421, 0.4482, 0.8367], ["C", "2i", 0.4685, 0.3861, 0.7471], ["H", "2i", 0.0361, 0.0879, 0.5882], ["H", "2i", 0.1785, 0.1273, 0.3047], ["H", "2i", 0.1968, 0.1211, 0.995], ["H", "2i", 0.1976, 0.5924, 0.3863], ["H", "2i", 0.2918, 0.4006, 0.9952], ["H", "2i", 0.3573, 0.5161, 0.5938], ["H", "2i", 0.4503, 0.1793, 0.6775], ["H", "2i", 0.4639, 0.5701, 0.837], ["O", "2i", 0.2664, 0.2953, 0.501], ["O", "2i", 0.3319, 0.3723, 0.3328], ["Cl", "2i", 0.2561, 0.939, 0.835]], "relaxed_in": "r²SCAN+rVV10", "starting_structure": "a measured one from the Crystallography Open Database"}, "values": {"mean_charges_e": {"C": 0.2, "H": 0.08, "O": -1.19, "Cl": -0.27}, "charges_of_unlike_sites_e": {"C1": -0.01, "C2": -0.04, "C3": 1.6, "C4": 0.02, "C5": 0.03, "C6": -0.02, "C7": 0.01, "C8": 0.44, "C9": -0.01, "C10": -0.01, "H1": 0.1, "H2": 0.1, "H3": 0.08, "H4": 0.09, "H5": 0.05, "H6": 0.08, "H7": 0.09, "H8": 0.06, "O1": -1.23, "O2": -1.14}, "mean_basin_volumes_Å3": {"C": 9.8, "H": 6.0, "O": 15.0, "Cl": 29.5}}, "ground_state": {"method": "r²SCAN+rVV10", "program": "our DFT code", "energy_above_hull_meV_per_atom": 241, "magnetic_order": "none"}, "notes_on_the_results": {"notes": ["The remaining notes are on the crystal's structure and ground state.", "Its volume ends 6% smaller than in the measured structure from which it began. The calculation leaves out thermal and zero-point expansion."]}, "run_times": {"this_property": ["Our DFT code, r²SCAN+rVV10 single point with Bader charges (42 atoms, 108 k-points): 24 s on 16 vCPUs (AMD EPYC)."]}}